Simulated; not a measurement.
{"formula": "YAl2Ge", "space_group": "P4/mmm", "property": "electric field gradients and quadrupole couplings", "method": {"name": "r²SCAN", "program": "dft", "known_error": "In our tests on 74 crystals, 83 quadrupole couplings of various elements lay typically 10% from the measured ones, and within 25% four times in five, though small ones can be far off."}, "notes": ["The gradients are for atoms at rest. Vzz is the tensor's principal value of largest size. A coupling is the size of eQVzz/h, for the isotope's tabulated quadrupole moment Q (Stone, IAEA, INDC(NDS)-0833, 2021)."], "caution": "Some of these results are doubtful; see the notes after them.", "values": {"sites": {"Y": {"Vzz_1e21_V_per_m2": 2.01, "asymmetry": 0.0}, "Al": {"Vzz_1e21_V_per_m2": -1.76, "asymmetry": 0.76, "Vzz_axis": "at right angles to c", "isotope": "27Al", "quadrupole_coupling_size_MHz": 6.25, "highest_NQR_line_MHz": 1.72}, "Ge": {"Vzz_1e21_V_per_m2": 14.1, "asymmetry": 0.0, "isotope": "73Ge", "quadrupole_coupling_size_MHz": 66.7, "highest_NQR_line_MHz": 11.1}}}, "structure": {"cell": {"a": 4.156, "c": 4.495}, "sites": [["Y", "1a", 0, 0, 0], ["Al", "2e", 0, 0.5, 0.5], ["Ge", "1c", 0.5, 0.5, 0]], "relaxed_in": "r²SCAN", "starting_structure": "a calculated one from the Alexandria database"}, "ground_state": {"method": "r²SCAN", "program": "dft", "energy_above_hull_meV_per_atom": 133, "magnetic_order": "none"}, "notes_on_the_results": {"notes": ["By Löwdin's projections, Al's p orbital along the axis of Vzz holds 0.75 electrons, and the two across it 0.64 each on average. These counts move charge from anions to cations, so they compare only between sites with like neighbours, and to about 0.03 electron. In our tests an imbalance of under 0.2 electron followed the gradient poorly.", "At Y and Ge, a coarser mesh of k-points may change the gradient by up to a quarter, or by 0.04 × 10²¹ V/m² where it is small."]}, "run_times": {"this_property": ["r²SCAN single point with electric field gradients (4 atoms, 12,996 k-points): 6 s on 16 vCPUs (AMD EPYC).", "r²SCAN single point with electric field gradients (4 atoms, 5,096 k-points): 23 s on 4 vCPUs (Intel Xeon).", "r²SCAN single point (4 atoms, 2,560 k-points): 19 s on 4 vCPUs (Intel Xeon).", "Together these used 4.4 vCPU-minutes."]}}